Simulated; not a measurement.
{"material": "amorphous Nd₂O₃ on monolayer MoSe₂", "family": "amorphous insulators on monolayer channels", "design": {"channel": "MoSe2", "host": "Nd", "guest": null, "share": 0.4, "nitrogen": 0}, "what": "one periodic stack of partly crystallised Nd₂O₃ and monolayer MoSe₂, with two interfaces", "formula": "Mo12Nd44H8O70Se24", "method": "A stack is periodic, with one perfect trigonal prismatic sheet of 12 formula units between the two faces of a film of the insulator. The film was melted and quenched alone by the learned potential PET-MAD, with every mass set to 25 u, and four hydrogens on each face, which extra anions balance (two H₂O in an oxide). Restraints kept it within 21 Å, the anions apart, and each hydrogen on an anion near its face. That potential, with D3's dispersion, laid the sheet on the film and set the stack's height. Then r²SCAN+rVV10 relaxed its atoms for up to about eight steps at Γ, and r²SCAN at one other k-point lined up the sheet and the film's middle by the potentials at their atoms. The insulator's edges are medians over 6 cells of the glass alone, which PET-MAD quenched and r²SCAN relaxed. They are from PBE0 with 1/ε∞ of exact exchange, in one snapshot of PET-MAD's zero-point and 300 K vibrations. The sheet is cut from the 2H crystal, as r²SCAN+rVV10 relaxes that. Its edges are the free sheet's in HSE06, each moved as spin–orbit coupling moves r²SCAN's. The code is our DFT code, but for the crystal, the spin–orbit shifts and the glass's ε∞, which are VASP's.", "check_against_measurements": {"summary": "This method failed its check, against 20 barriers for holes by photoemission on MoS₂ and WS₂ of one or more layers. A change of insulator was 1.31 eV off (root mean square), where 0.5 was allowed and predicting no change gives 1.28. The values were 1.0 eV off, and the worst, one each of TiO₂ and ZnO, 2.5 eV. Three changes of channel on silica were 0.95 eV off, against 0.57. Six conduction edges by internal photoemission were from 0.4 eV too low to 1.4 eV too high. These figures are from before hydrogen was tethered to the anions in the melt. The channel's gap, which the barrier for electrons subtracts, is unchecked, as are the density, the permittivity and the bonds.", "properties": {}}, "known_limit": "Where our DFT code holds a lanthanide's 4f shell in the core, it uses pslibrary's PAW files with an added f projector. That projector was set by agreement with VASP, so a repeat in VASP isn't wholly independent.", "caveats": ["The barriers rest on the dipoles of the film's faces, which the potential and the assumed amount of hydrogen set, and the standard errors leave that out. The potential feels no long-range field, and nothing keeps a film unpolarised. So a stack's barriers are for the film's middle, between faces whose own can differ by 2 eV. An insulator that is grown on a sheet may meet it quite differently, and its screening of the sheet's gap isn't included.", "A stack has a gap if r²SCAN gives it over 0.3 eV at its one k-point. The others are averaged in, and the mean is unsound if they are the majority.", "The learned potential treated Nd as La. DFT has Nd with its 4f shell in the core, so the edges leave out any 4f levels.", "By our own rule, a cell is partly crystallised if its cations' strongest Bragg peak is over half a perfect crystal's. Glassy ones have 0.15 to 0.4 of it, and some lie between.", "The hybrid's gaps of these glasses can miss those of real films by about 2 eV either way. Silica's is 9.9 eV against a measured 8.9 (Afanas'ev and Stesmans, 2000).", "The quick quench leaves defects in some films, such as molecules of water, or silicon with under four anions."], "caution": "Some of these results are doubtful; see the notes after them.", "this_stack": {"electron_barrier_ev": 3.505, "hole_barrier_ev": -0.352, "r2scan_gap_at_one_k_point_ev": 0.442}, "mean_of_all_stacks": {"electron_barrier_ev": 3.216, "hole_barrier_ev": -0.063, "percent_with_a_gap": 87.5}, "partly_crystallised": true, "strongest_bragg_peak_of_the_cations": 0.556, "closest_pair_across_without_hydrogen": {"atoms": "Se–O", "angstrom": 2.97}, "hydrogens_on_no_anion": 0, "oxygens_with_two_or_more_hydrogens": 0, "quench_ps": 15.6, "structure_from_learned_potential": {"lattice_angstrom": [[11.46, 0.0, 0.0], [-5.73, 9.924, 0.0], [0.0, 0.0, 25.253]], "sites_fractional": [["Mo", 0.1518, 0.6813, 0.048], ["Se", 0.8218, 0.3484, 0.983], ["Se", 0.8188, 0.3485, 0.1145], ["Mo", 0.3211, 0.0173, 0.0476], ["Se", 0.9867, 0.682, 0.9823], ["Se", 0.9861, 0.681, 0.1137], ["Mo", 0.1538, 0.1822, 0.0485], ["Se", 0.8209, 0.8493, 0.9838], ["Se", 0.8206, 0.8474, 0.1143], ["Mo", 0.3212, 0.5154, 0.0488], ["Se", 0.986, 0.1813, 0.9843], ["Se", 0.9868, 0.1805, 0.1146], ["Mo", 0.4886, 0.8486, 0.0484], ["Se", 0.1522, 0.5126, 0.9841], ["Se", 0.154, 0.5166, 0.1141], ["Mo", 0.4874, 0.3498, 0.0469], ["Se", 0.1536, 0.0162, 0.9829], ["Se", 0.1534, 0.0144, 0.1138], ["Mo", 0.654, 0.682, 0.0482], ["Se", 0.3193, 0.3489, 0.9824], ["Se", 0.3209, 0.3484, 0.1134], ["Mo", 0.82, 0.0146, 0.0491], ["Se", 0.4864, 0.6816, 0.9834], ["Se", 0.4882, 0.6815, 0.1142], ["Mo", 0.654, 0.1824, 0.048], ["Se", 0.3207, 0.8494, 0.9831], ["Se", 0.3201, 0.849, 0.1122], ["Mo", 0.8212, 0.5153, 0.0477], ["Se", 0.4878, 0.1822, 0.9813], ["Se", 0.4869, 0.1845, 0.1121], ["Mo", 0.9869, 0.8472, 0.0482], ["Se", 0.6547, 0.5162, 0.9818], ["Se", 0.6549, 0.5153, 0.1125], ["Mo", 0.9857, 0.3472, 0.0495], ["Se", 0.6548, 0.0158, 0.9829], ["Se", 0.654, 0.0151, 0.1138], ["O", 0.1573, 0.6833, 0.8688], ["Nd", 0.7577, 0.3697, 0.6773], ["O", 0.4104, 0.7779, 0.2333], ["O", 0.5619, 0.2866, 0.4719], ["Nd", 0.697, 0.7041, 0.6092], ["O", 0.1307, 0.7182, 0.4527], ["Nd", 0.1341, 0.909, 0.8518], ["Nd", 0.1765, 0.1512, 0.761], ["O", 0.7723, 0.0673, 0.3638], ["O", 0.247, 0.8252, 0.6617], ["Nd", 0.401, 0.5056, 0.5134], ["O", 0.7185, 0.7635, 0.7585], ["Nd", 0.0497, 0.389, 0.5901], ["O", 0.1401, 0.219, 0.6753], ["O", 0.598, 0.1238, 0.7175], ["O", 0.0928, 0.1831, 0.3279], ["Nd", 0.9037, 0.9527, 0.341], ["Nd", 0.0575, 0.062, 0.6063], ["Nd", 0.8845, 0.4855, 0.823], ["Nd", 0.0294, 0.7062, 0.6058], ["O", 0.5184, 0.5397, 0.4337], ["O", 0.4951, 0.7095, 0.5519], ["Nd", 0.0315, 0.1456, 0.473], ["O", 0.8256, 0.3588, 0.3875], ["Nd", 0.3118, 0.1001, 0.3654], ["O", 0.5115, 0.7875, 0.3544], ["O", 0.3153, 0.509, 0.3008], ["Nd", 0.5815, 0.6499, 0.2951], ["Nd", 0.6248, 0.7888, 0.4297], ["O", 0.4101, 0.3432, 0.3397], ["Nd", 0.9315, 0.2831, 0.3307], ["O", 0.1395, 0.2463, 0.8672], ["O", 0.104, 0.9977, 0.5174], ["Nd", 0.717, 0.4307, 0.5392], ["O", 0.2925, 0.135, 0.8323], ["O", 0.2235, 0.3399, 0.5606], ["O", 0.1915, 0.6425, 0.5647], ["O", 0.7356, 0.7165, 0.3628], ["O", 0.0145, 0.3789, 0.8225], ["O", 0.3865, 0.2142, 0.7153], ["Nd", 0.2894, 0.7644, 0.3815], ["O", 0.3775, 0.944, 0.8143], ["O", 0.6108, 0.9613, 0.4807], ["O", 0.097, 0.5695, 0.3393], ["Nd", 0.698, 0.0811, 0.5646], ["O", 0.4985, 0.5917, 0.6626], ["Nd", 0.6066, 0.979, 0.2936], ["O", 0.2703, 0.4036, 0.771], ["O", 0.3436, 0.6735, 0.8054], ["Nd", 0.1932, 0.5844, 0.2543], ["O", 0.0732, 0.3397, 0.4243], ["Nd", 0.0624, 0.3656, 0.7263], ["O", 0.2113, 0.5015, 0.6587], ["Nd", 0.2407, 0.7707, 0.7491], ["O", 0.5472, 0.4789, 0.5688], ["Nd", 0.6485, 0.1516, 0.4293], ["Nd", 0.6367, 0.4444, 0.3962], ["O", 0.8281, 0.5609, 0.4509], ["O", 0.1205, 0.9004, 0.7626], ["O", 0.3007, 0.1442, 0.6005], ["O", 0.5033, 0.5995, 0.8581], ["O", 0.4402, 0.973, 0.5691], ["Nd", 0.4182, 0.0667, 0.6498], ["O", 0.3578, 0.9223, 0.3158], ["O", 0.8971, 0.2778, 0.6621], ["O", 0.9011, 0.6984, 0.8297], ["Nd", 0.8965, 0.1407, 0.8477], ["O", 0.5165, 0.0689, 0.2195], ["Nd", 0.2298, 0.4761, 0.854], ["O", 0.7124, 0.2337, 0.8549], ["Nd", 0.9813, 0.4745, 0.4507], ["O", 0.09, 0.7166, 0.2489], ["O", 0.546, 0.2013, 0.3548], ["O", 0.0054, 0.5739, 0.7409], ["O", 0.8626, 0.6983, 0.5483], ["O", 0.7045, 0.4017, 0.7687], ["O", 0.8832, 0.9363, 0.4356], ["O", 0.9337, 0.1382, 0.5561], ["O", 0.9558, 0.8602, 0.6502], ["O", 0.7263, 0.8677, 0.2732], ["O", 0.6243, 0.243, 0.6051], ["O", 0.8102, 0.2862, 0.5027], ["Nd", 0.3533, 0.8074, 0.5061], ["O", 0.4682, 0.8021, 0.7166], ["Nd", 0.4613, 0.8478, 0.8622], ["Nd", 0.3571, 0.3581, 0.6421], ["O", 0.3533, 0.6469, 0.4446], ["Nd", 0.2584, 0.2924, 0.2629], ["O", 0.4962, 0.4442, 0.2311], ["O", 0.6761, 0.9346, 0.8355], ["O", 0.9323, 0.1337, 0.7618], ["O", 0.9633, 0.9692, 0.8546], ["O", 0.0603, 0.8712, 0.3599], ["O", 0.0682, 0.3491, 0.2384], ["Nd", 0.4793, 0.614, 0.7519], ["O", 0.7576, 0.2213, 0.2737], ["Nd", 0.7604, 0.7808, 0.8498], ["Nd", 0.5095, 0.1906, 0.7902], ["Nd", 0.6993, 0.9872, 0.7186], ["O", 0.2613, 0.2199, 0.4416], ["O", 0.6831, 0.9249, 0.6323], ["Nd", 0.5968, 0.2902, 0.2706], ["Nd", 0.973, 0.7952, 0.4641], ["O", 0.3704, 0.9898, 0.4393], ["O", 0.7259, 0.5062, 0.3036], ["Nd", 0.9485, 0.6565, 0.3211], ["Nd", 0.3466, 0.1294, 0.5085], ["Nd", 0.3828, 0.7183, 0.6308], ["O", 0.9093, 0.4836, 0.596], ["Nd", 0.8977, 0.7317, 0.7303], ["O", 0.3138, 0.126, 0.2673], ["O", 0.783, 0.5865, 0.6603], ["Nd", 0.2938, 0.4217, 0.3894], ["Nd", 0.2805, 0.9299, 0.235], ["H", 0.4478, 0.7815, 0.1987], ["H", 0.9928, 0.3018, 0.2141], ["H", 0.578, 0.0798, 0.1913], ["H", 0.5153, 0.4642, 0.194], ["H", 0.5131, 0.5422, 0.8836], ["H", 0.6869, 0.2221, 0.8917], ["H", 0.1184, 0.6703, 0.9037], ["H", 0.1938, 0.2025, 0.8693]]}, "structure_after_r2scan": {"lattice_angstrom": [[11.46, 0.0, 0.0], [-5.73, 9.924, 0.0], [0.0, 0.0, 25.253]], "sites_fractional": [["Mo", 0.1811, 0.7313, 0.0454], ["Se", 0.848, 0.3972, 0.9798], ["Se", 0.8476, 0.3981, 0.1121], ["Mo", 0.3482, 0.0654, 0.0461], ["Se", 0.0148, 0.7312, 0.9792], ["Se", 0.0149, 0.7317, 0.1113], ["Mo", 0.1798, 0.2298, 0.0447], ["Se", 0.8474, 0.8975, 0.9793], ["Se", 0.8481, 0.897, 0.1114], ["Mo", 0.3483, 0.5644, 0.0457], ["Se", 0.0127, 0.2303, 0.9798], ["Se", 0.0138, 0.2292, 0.1114], ["Mo", 0.5152, 0.8981, 0.0469], ["Se", 0.1801, 0.5621, 0.9805], ["Se", 0.1813, 0.5646, 0.1118], ["Mo", 0.5148, 0.3978, 0.0451], ["Se", 0.1816, 0.0642, 0.9787], ["Se", 0.1799, 0.064, 0.1114], ["Mo", 0.6812, 0.7311, 0.0455], ["Se", 0.347, 0.3971, 0.9793], ["Se", 0.3463, 0.3962, 0.1106], ["Mo", 0.8467, 0.0634, 0.0457], ["Se", 0.5144, 0.7323, 0.9798], ["Se", 0.5153, 0.7299, 0.112], ["Mo", 0.6813, 0.2311, 0.0462], ["Se", 0.3501, 0.8995, 0.9807], ["Se", 0.3465, 0.8975, 0.1117], ["Mo", 0.8486, 0.5646, 0.0455], ["Se", 0.5148, 0.2305, 0.9797], ["Se", 0.5148, 0.2324, 0.1119], ["Mo", 0.0144, 0.8975, 0.0449], ["Se", 0.6823, 0.565, 0.9793], ["Se", 0.6817, 0.5645, 0.1112], ["Mo", 0.0133, 0.3964, 0.0463], ["Se", 0.6801, 0.0639, 0.9801], ["Se", 0.6819, 0.0648, 0.1127], ["O", 0.2138, 0.7576, 0.8787], ["Nd", 0.7592, 0.3421, 0.6774], ["O", 0.3754, 0.7699, 0.2363], ["O", 0.5539, 0.2858, 0.4745], ["Nd", 0.7011, 0.693, 0.6049], ["O", 0.1229, 0.7122, 0.469], ["Nd", 0.1236, 0.8883, 0.8395], ["Nd", 0.1747, 0.1229, 0.7467], ["O", 0.7459, 0.0488, 0.3652], ["O", 0.2415, 0.8094, 0.6539], ["Nd", 0.3968, 0.5189, 0.5203], ["O", 0.7084, 0.7307, 0.7526], ["Nd", 0.0768, 0.3848, 0.5981], ["O", 0.1494, 0.2275, 0.6686], ["O", 0.6031, 0.1072, 0.7133], ["O", 0.057, 0.1648, 0.3314], ["Nd", 0.8741, 0.9332, 0.3472], ["Nd", 0.0543, 0.0487, 0.6042], ["Nd", 0.8688, 0.4543, 0.8166], ["Nd", 0.0131, 0.6813, 0.5992], ["O", 0.49, 0.5251, 0.438], ["O", 0.5464, 0.7204, 0.5495], ["Nd", 0.0136, 0.1351, 0.4739], ["O", 0.8096, 0.3388, 0.3906], ["Nd", 0.29, 0.0909, 0.3697], ["O", 0.4841, 0.7698, 0.3582], ["O", 0.303, 0.5002, 0.3082], ["Nd", 0.5608, 0.6297, 0.3034], ["Nd", 0.6018, 0.7786, 0.4354], ["O", 0.3846, 0.3296, 0.3432], ["Nd", 0.8994, 0.2587, 0.3335], ["O", 0.1358, 0.2107, 0.8793], ["O", 0.088, 0.9956, 0.5176], ["Nd", 0.705, 0.4032, 0.5449], ["O", 0.2792, 0.1143, 0.8238], ["O", 0.2361, 0.3271, 0.5622], ["O", 0.2353, 0.6175, 0.5668], ["O", 0.7114, 0.7048, 0.3699], ["O", 0.0182, 0.3599, 0.826], ["O", 0.3875, 0.1941, 0.7084], ["Nd", 0.2701, 0.757, 0.3921], ["O", 0.3655, 0.927, 0.7936], ["O", 0.5885, 0.9535, 0.482], ["O", 0.0889, 0.5687, 0.3516], ["Nd", 0.6999, 0.0668, 0.5638], ["O", 0.497, 0.5722, 0.6577], ["Nd", 0.5791, 0.9552, 0.2989], ["O", 0.2684, 0.3654, 0.7722], ["O", 0.314, 0.6313, 0.803], ["Nd", 0.1763, 0.5786, 0.2682], ["O", 0.0638, 0.3387, 0.4316], ["Nd", 0.0706, 0.3567, 0.7307], ["O", 0.2294, 0.54, 0.6827], ["Nd", 0.2222, 0.7257, 0.7352], ["O", 0.5366, 0.4538, 0.5669], ["Nd", 0.6271, 0.1433, 0.4324], ["Nd", 0.6162, 0.4367, 0.4025], ["O", 0.8381, 0.5689, 0.4321], ["O", 0.0979, 0.8742, 0.7517], ["O", 0.2969, 0.1152, 0.5979], ["O", 0.5018, 0.5683, 0.852], ["O", 0.4677, 0.9304, 0.5849], ["Nd", 0.4167, 0.0412, 0.6482], ["O", 0.3428, 0.9164, 0.3251], ["O", 0.9147, 0.2811, 0.6656], ["O", 0.893, 0.6665, 0.826], ["Nd", 0.9037, 0.1126, 0.8437], ["O", 0.4959, 0.0605, 0.2196], ["Nd", 0.2401, 0.4318, 0.8501], ["O", 0.6944, 0.2188, 0.8483], ["Nd", 0.9593, 0.4563, 0.4581], ["O", 0.0747, 0.7091, 0.2599], ["O", 0.523, 0.1994, 0.3619], ["O", 0.9907, 0.5421, 0.7397], ["O", 0.8492, 0.671, 0.5422], ["O", 0.6954, 0.3818, 0.7616], ["O", 0.8608, 0.9276, 0.4395], ["O", 0.9417, 0.1426, 0.5589], ["O", 0.9434, 0.8346, 0.6431], ["O", 0.6967, 0.8465, 0.2771], ["O", 0.6243, 0.2226, 0.6045], ["O", 0.7801, 0.2563, 0.5003], ["Nd", 0.3492, 0.8122, 0.5118], ["O", 0.4758, 0.7925, 0.7222], ["Nd", 0.4456, 0.8297, 0.8407], ["Nd", 0.3742, 0.3344, 0.6355], ["O", 0.3532, 0.6585, 0.4528], ["Nd", 0.2359, 0.2831, 0.2733], ["O", 0.4722, 0.4221, 0.2351], ["O", 0.6793, 0.9176, 0.8315], ["O", 0.9447, 0.1094, 0.7594], ["O", 0.9504, 0.9375, 0.8573], ["O", 0.0343, 0.8548, 0.3681], ["O", 0.0557, 0.3515, 0.2443], ["Nd", 0.4601, 0.5902, 0.7443], ["O", 0.7248, 0.2008, 0.2741], ["Nd", 0.7487, 0.753, 0.8401], ["Nd", 0.501, 0.1684, 0.7814], ["Nd", 0.7038, 0.9685, 0.7181], ["O", 0.2375, 0.2093, 0.4397], ["O", 0.6995, 0.9064, 0.6344], ["Nd", 0.5628, 0.2771, 0.2796], ["Nd", 0.9646, 0.7909, 0.4646], ["O", 0.3483, 0.9891, 0.448], ["O", 0.6977, 0.4937, 0.3111], ["Nd", 0.9228, 0.6347, 0.336], ["Nd", 0.3303, 0.1449, 0.5063], ["Nd", 0.4131, 0.7246, 0.63], ["O", 0.931, 0.4652, 0.575], ["Nd", 0.8862, 0.6998, 0.7238], ["O", 0.2897, 0.1142, 0.2736], ["O", 0.8032, 0.5578, 0.649], ["Nd", 0.2777, 0.4175, 0.3963], ["Nd", 0.2662, 0.9179, 0.2458], ["H", 0.4243, 0.7823, 0.2037], ["H", 0.98, 0.3027, 0.2208], ["H", 0.5945, 0.1095, 0.2181], ["H", 0.4978, 0.4412, 0.1984], ["H", 0.5186, 0.4983, 0.8644], ["H", 0.6685, 0.1914, 0.8845], ["H", 0.1562, 0.6764, 0.8981], ["H", 0.1862, 0.1676, 0.8656]]}, "definitions": "The barrier for holes is the channel's valence edge less the insulator's, and that for electrons is the insulator's conduction edge less the channel's. By our own rule, the glass's valence edge passes over one filled level for every 20 anions, which in oxides usually puts it 0.2 to 0.7 eV under the highest, and with nitrogen can put it further. Its conduction edge passes over up to as many empty levels that are spread over fewer than ten atoms.", "notes_on_the_results": {"caveats": ["Half or more of this design's stacks partly crystallised, so its mean barriers aren't those of a wholly amorphous insulator."]}, "run_times": ["r²SCAN and HSE06 on the channel in our DFT code, 2 runs (3 to 12 atoms): 10 to 58 s each on 16 vCPUs (AMD EPYC).", "melt, quench and vibrations of the glass with PET-MAD, 6 runs (95 atoms): 1,860 to 2,078 s each on 4 vCPUs (AMD EPYC).", "r²SCAN relaxation of the glass in our DFT code, 6 runs (95 atoms): 143 to 691 s each on 16 vCPUs (AMD EPYC, Intel Xeon).", "levels of the glass in our DFT code, once with HSE06 and twice with dielectric-dependent PBE0, 6 runs (95 atoms): 255 to 420 s each on 16 vCPUs (AMD EPYC, Intel Xeon).", "melt and quench of the film with PET-MAD, 16 runs (122 atoms): 848 to 1,740 s each on 4 vCPUs (AMD EPYC, Intel Xeon).", "relaxation of the sheet on the film with PET-MAD and D3, 16 runs (158 atoms): 372 to 625 s each on 4 vCPUs (AMD EPYC).", "r²SCAN+rVV10 relaxation of the stack in our DFT code, 16 runs (158 atoms): 96 to 203 s each on 16 vCPUs (AMD EPYC, Intel Xeon)."]}